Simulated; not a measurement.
{"material": "amorphous SiO₂/largely crystalline HfO₂ with an oxide layer of 75% In and 25% Sr", "family": "dipole layers between amorphous silica and largely crystalline hafnia", "design": {"dopant": "In", "codopant": "Sr", "share": 25}, "added_cations_1e14_per_cm2": {"In": 5.44, "Sr": 1.81}, "method": "Learned potentials made this structure. NEP89 quenched the two films, and PET-MAD relaxed them, and then, with every mass set to 25 u, melted the middle of the stack at 5000 K, held it at 3200 K for 4.5 ps, cooled it to 1400 K in 9 ps and then to 100 K, and relaxed it. r²SCAN at 500 eV (PAW, Γ point, dipole correction) then relaxed it for up to 12 steps, towards 0.12 eV/Å. Atoms tagged 0 stayed where the potentials put them, and those tagged 2 moved as one body. The undoped stacks' and crystalline oxides' values were calculated beforehand in the DFT code, with the same PAW files. A threshold shift is the vacuum step of a blank, which is the same stack with a layer of HfO₂, less this stack's.", "check_against_measurements": "This method missed its check: for six elements, differences between mean shifts were 0.32 V off, where 0.25 was allowed and predicting no change gives 0.44. That supports a large change's direction, and not its size. The other quantities are unchecked. No measured shift was compared for In. Measured with Sr alone, in other stacks: the most negative of five caps of unknown dose (Kirsch et al., Applied Physics Letters, 2008), whose shifts were 0.25 to 0.6 V in size (Sivasubramani et al., VLSI Symposium 2007).", "limits": "There is no silicon channel, gate metal or fixed charge, and the layer was put at the interface by hand. The potentials have no explicit long-range electrostatics. PET-MAD's energies favour large dipoles more than r²SCAN's do, so it probably exaggerates differences between layers. The slab's free faces can set its gap. The melt's height is fixed by an assumed volume for each oxide, which the added thickness mostly repeats.", "note": "This is one small glass. Its step scatters from glass to glass by 0.6 to 1.2 V, depending on the layer, so only the mean of many is a prediction. A state's shares are as the DFT code divides it among the atoms, and another division would give other shares.", "zero_of_the_shifts": "The blank only adds HfO₂ to HfO₂, which should shift nothing, yet its vacuum step lies 0.26 ± 0.05 V from that of the stack with no layer, for an unknown cause. So the zero of these shifts is unsure by about that much, and those from the blank were mostly more negative than the measured ones.", "threshold_shift_of_all_cells_V": {"mean": -0.549, "standard_error": 0.076, "cells": 127, "mean_from_the_stack_with_no_layer": -0.278}, "r2SCAN": {"vacuum_step_hafnia_less_silica_eV": -0.96, "slab_gap_eV": 2.721, "highest_filled_state_shares": {"O": 0.93, "Si": 0.0, "Hf": 0.06, "In": 0.0, "Sr": 0.0}, "lowest_empty_state_shares": {"O": 0.59, "Si": 0.04, "Hf": 0.04, "In": 0.31, "Sr": 0.02}, "threshold_shift_V": -1.426, "largest_force_left_eV_per_angstrom": 0.08, "dopants": {"In": {"effective_coordination_number": 4.78, "oxygen_bond_angstrom": 2.125, "share_of_its_oxygens_on_Si": 0.5, "share_of_its_oxygens_on_Hf": 0.55}, "Sr": {"effective_coordination_number": 5.28, "oxygen_bond_angstrom": 2.602, "share_of_its_oxygens_on_Si": 0.33, "share_of_its_oxygens_on_Hf": 0.75}}, "Si_O_Si_bridges": 40, "oxygens_on_one_Si": 16, "O_O_bonds": 0}, "structure_from_the_learned_potentials": {"cell_angstrom": [10.5, 10.5, 29.0], "elements": "O Si Si Si O O O Si O O O Si Si O Si O Si Si Si O Si O O Si O O O Si Si O O O O O Si O O Si O O Si O O O O Si O O Si O O O O Si O Si O O O Si Si O O Si O O O O O O O O Hf O O Hf O O O O Hf O O Hf Hf O Hf O O O Hf O Hf O O O O O Hf O Hf O O O Hf O O Hf O O Hf Hf O O Hf O O O O Hf Hf O O O O Hf O Hf O O Hf O O O Hf O O O Hf O Hf O O Hf In O Sr In In O O O O Sr O O In O O In In O O", "tags": "1110001111100100011011100101100111000101100000110010101100000111001000012121221112122112221111122121211122121111212222112211112222121122222211211111111111111111111", "positions_angstrom": [[1.561, 1.657, 15.446], [3.221, 3.861, 11.255], [6.4, 7.39, 9.243], [1.159, 3.825, 6.018], [6.919, 7.622, 6.034], [6.469, 1.469, 6.255], [10.349, 4.057, 9.898], [7.72, 2.198, 12.709], [7.911, 10.188, 14.688], [7.522, 10.11, 10.88], [2.818, 7.952, 10.497], [8.874, 3.632, 6.343], [10.361, 4.846, 8.519], [3.781, 6.808, 12.621], [3.841, 4.795, 5.822], [1.033, 4.197, 7.605], [7.846, 0.888, 6.932], [8.097, 0.866, 10.11], [3.918, 9.137, 10.092], [4.77, 3.497, 5.423], [7.378, 6.403, 12.002], [9.722, 0.916, 10.039], [2.223, 0.541, 13.183], [8.081, 8.376, 6.918], [1.217, 0.791, 8.255], [7.613, 3.384, 13.847], [1.856, 8.238, 7.436], [2.446, 6.8, 11.615], [0.419, 0.036, 9.435], [8.982, 2.022, 6.637], [10.392, 9.069, 8.887], [8.812, 5.738, 12.396], [7.094, 6.461, 10.376], [6.148, 5.47, 12.567], [2.26, 1.358, 7.152], [3.602, 4.779, 7.421], [3.718, 9.927, 8.645], [8.863, 9.356, 15.656], [2.317, 4.683, 5.229], [7.654, 2.238, 11.035], [2.642, 0.563, 14.768], [7.567, 8.204, 8.477], [1.594, 2.268, 6.003], [10.159, 4.002, 5.392], [4.715, 6.122, 5.5], [6.066, 3.047, 6.306], [3.97, 4.109, 12.698], [5.348, 8.375, 10.048], [0.318, 7.854, 7.911], [0.245, 6.421, 8.685], [1.444, 10.472, 10.708], [8.157, 9.908, 6.376], [2.552, 2.365, 11.356], [4.162, 3.597, 8.363], [9.445, 2.152, 12.71], [4.678, 5.518, 13.172], [7.372, 3.883, 5.782], [3.384, 2.216, 7.964], [7.768, 0.681, 8.518], [3.17, 9.232, 7.269], [5.41, 7.195, 6.51], [0.527, 4.448, 13.59], [4.167, 3.861, 9.951], [2.55, 0.723, 11.6], [5.585, 6.609, 8.025], [2.811, 0.039, 6.376], [3.912, 10.357, 11.215], [9.612, 7.793, 6.79], [8.996, 4.578, 7.666], [4.389, 8.449, 6.578], [5.712, 3.369, 7.878], [2.318, 5.23, 11.079], [4.282, 0.015, 23.342], [1.742, 8.77, 20.158], [5.755, 0.016, 21.957], [3.139, 7.25, 19.639], [2.99, 8.773, 23.714], [8.275, 7.014, 21.762], [1.791, 1.831, 20.123], [4.918, 6.601, 19.092], [7.682, 3.483, 15.87], [8.278, 3.515, 21.764], [6.079, 2.372, 16.19], [4.283, 3.516, 23.344], [6.867, 5.268, 22.248], [4.146, 9.065, 19.216], [0.312, 6.439, 14.248], [5.75, 7.017, 21.955], [0.184, 1.765, 23.765], [0.183, 8.767, 23.767], [5.916, 1.883, 18.39], [9.789, 4.741, 19.007], [8.586, 3.285, 19.705], [6.023, 0.065, 17.514], [2.12, 5.279, 19.898], [3.029, 0.016, 21.756], [5.43, 8.764, 23.77], [5.142, 9.244, 14.117], [9.535, 3.515, 23.345], [7.405, 3.388, 18.027], [1.616, 5.27, 22.243], [9.593, 1.666, 19.023], [6.935, 8.991, 20.048], [1.8, 3.574, 17.797], [1.62, 1.768, 22.241], [0.499, 7.019, 21.952], [7.284, 5.346, 16.382], [6.87, 1.766, 22.25], [4.031, 1.298, 15.048], [10.267, 5.528, 16.167], [2.801, 0.009, 19.645], [6.262, 5.271, 18.457], [5.755, 3.517, 21.958], [7.061, 4.862, 20.136], [1.619, 8.768, 22.24], [0.504, 0.017, 21.951], [0.181, 5.267, 23.767], [5.428, 5.267, 23.771], [10.194, 10.087, 16.229], [2.965, 3.365, 19.519], [9.532, 7.016, 23.344], [8.281, 0.01, 21.764], [4.68, 3.814, 18.301], [4.117, 1.556, 19.219], [9.476, 2.595, 16.126], [6.014, 8.602, 18.375], [3.027, 3.518, 21.76], [9.537, 0.014, 23.344], [8.241, 5.268, 23.718], [8.244, 1.768, 23.719], [8.672, 6.841, 16.881], [2.987, 5.272, 23.714], [2.23, 7.0, 17.882], [7.343, 6.952, 18.352], [6.868, 8.766, 22.248], [3.023, 7.025, 21.758], [0.502, 3.518, 21.952], [2.991, 1.769, 23.713], [4.28, 7.018, 23.343], [5.431, 1.766, 23.77], [0.781, 5.473, 18.018], [6.579, 1.163, 13.199], [8.241, 8.765, 23.721], [3.964, 7.87, 15.025], [0.055, 2.583, 14.382], [7.974, 8.801, 16.914], [9.247, 9.674, 19.681], [5.918, 0.376, 15.323], [6.68, 9.632, 12.648], [1.128, 7.068, 12.495], [4.896, 7.987, 16.64], [1.607, 10.462, 18.028], [2.617, 9.566, 15.404], [3.748, 3.56, 15.897], [4.522, 5.758, 14.763], [7.342, 7.773, 12.78], [9.873, 4.136, 11.781], [6.976, 1.864, 20.063], [1.872, 7.136, 15.189], [0.396, 1.584, 17.433], [1.246, 8.667, 16.874], [9.417, 7.849, 15.082], [10.24, 7.444, 17.986]]}, "structure_after_r2SCAN": {"cell_angstrom": [10.5, 10.5, 29.0], "elements": "O Si Si Si O O O Si O O O Si Si O Si O Si Si Si O Si O O Si O O O Si Si O O O O O Si O O Si O O Si O O O O Si O O Si O O O O Si O Si O O O Si Si O O Si O O O O O O O O Hf O O Hf O O O O Hf O O Hf Hf O Hf O O O Hf O Hf O O O O O Hf O Hf O O O Hf O O Hf O O Hf Hf O O Hf O O O O Hf Hf O O O O Hf O Hf O O Hf O O O Hf O O O Hf O Hf O O Hf In O Sr In In O O O O Sr O O In O O In In O O", "tags": "1110001111100100011011100101100111000101100000110010101100000111001000012121221112122112221111122121211122121111212222112211112222121122222211211111111111111111111", "positions_angstrom": [[1.621, 1.534, 15.341], [3.174, 3.766, 11.17], [6.413, 7.373, 9.228], [1.159, 3.825, 6.018], [6.919, 7.622, 6.034], [6.469, 1.469, 6.255], [10.358, 4.046, 9.881], [7.681, 2.024, 12.592], [7.89, 9.989, 14.381], [7.723, 10.069, 10.882], [2.863, 7.882, 10.365], [8.874, 3.632, 6.343], [10.361, 4.846, 8.519], [3.795, 6.678, 12.452], [3.841, 4.795, 5.822], [1.033, 4.197, 7.605], [7.846, 0.888, 6.932], [8.164, 0.85, 10.07], [3.936, 9.1, 10.06], [4.77, 3.497, 5.423], [7.342, 6.25, 11.921], [9.774, 0.983, 9.97], [2.125, 0.504, 13.086], [8.081, 8.376, 6.918], [1.217, 0.791, 8.255], [7.632, 3.291, 13.611], [1.856, 8.238, 7.436], [2.458, 6.702, 11.438], [0.423, 0.022, 9.411], [8.982, 2.022, 6.637], [10.392, 9.069, 8.887], [8.8, 5.635, 12.303], [7.112, 6.396, 10.297], [6.112, 5.242, 12.348], [2.26, 1.358, 7.152], [3.602, 4.779, 7.421], [3.718, 9.927, 8.645], [8.886, 9.182, 15.33], [2.317, 4.683, 5.229], [7.654, 2.224, 10.927], [2.657, 0.432, 14.637], [7.567, 8.204, 8.477], [1.594, 2.268, 6.003], [10.159, 4.002, 5.392], [4.715, 6.122, 5.5], [6.066, 3.047, 6.306], [3.874, 3.988, 12.637], [5.406, 8.393, 10.061], [0.318, 7.854, 7.911], [0.245, 6.421, 8.685], [1.432, 10.362, 10.669], [8.157, 9.908, 6.376], [2.505, 2.276, 11.228], [4.162, 3.597, 8.363], [9.386, 1.849, 12.615], [4.672, 5.379, 13.011], [7.372, 3.883, 5.782], [3.384, 2.216, 7.964], [7.768, 0.681, 8.518], [3.17, 9.232, 7.269], [5.41, 7.195, 6.51], [0.492, 4.222, 13.353], [4.224, 3.783, 9.951], [2.529, 0.655, 11.524], [5.585, 6.609, 8.025], [2.811, 0.039, 6.376], [3.902, 10.3, 11.194], [9.612, 7.793, 6.79], [8.996, 4.578, 7.666], [4.389, 8.449, 6.578], [5.712, 3.369, 7.878], [2.343, 5.148, 10.897], [4.34, -0.176, 23.011], [1.793, 8.578, 19.831], [5.813, -0.174, 21.626], [3.179, 7.074, 19.313], [3.048, 8.582, 23.383], [8.333, 6.824, 21.432], [1.832, 1.652, 19.789], [4.962, 6.445, 18.764], [7.75, 3.34, 15.636], [8.336, 3.325, 21.433], [6.136, 2.232, 15.906], [4.341, 3.325, 23.014], [6.925, 5.078, 21.918], [4.18, 8.89, 18.884], [0.29, 6.256, 13.973], [5.808, 6.826, 21.624], [0.242, 1.574, 23.434], [0.241, 8.576, 23.436], [5.946, 1.738, 18.088], [9.807, 4.569, 18.684], [8.618, 3.121, 19.402], [6.067, -0.083, 17.233], [2.145, 5.106, 19.586], [3.087, -0.174, 21.425], [5.488, 8.574, 23.439], [5.068, 9.14, 13.856], [9.592, 3.325, 23.014], [7.447, 3.237, 17.734], [1.674, 5.079, 21.912], [9.607, 1.483, 18.755], [6.979, 8.821, 19.74], [1.832, 3.418, 17.503], [1.678, 1.577, 21.911], [0.557, 6.828, 21.621], [7.317, 5.202, 16.095], [6.928, 1.575, 21.919], [4.052, 1.157, 14.848], [10.285, 5.353, 15.886], [2.84, -0.177, 19.321], [6.306, 5.123, 18.147], [5.812, 3.326, 21.627], [7.101, 4.699, 19.82], [1.677, 8.578, 21.91], [0.562, -0.173, 21.62], [0.239, 5.076, 23.437], [5.486, 5.076, 23.44], [10.229, 9.918, 15.843], [3.008, 3.188, 19.213], [9.59, 6.826, 23.014], [8.339, -0.181, 21.433], [4.718, 3.657, 18.014], [4.129, 1.379, 18.852], [9.509, 2.402, 15.87], [6.061, 8.443, 18.076], [3.085, 3.328, 21.43], [9.595, -0.177, 23.013], [8.299, 5.078, 23.387], [8.302, 1.578, 23.388], [8.706, 6.688, 16.595], [3.045, 5.081, 23.383], [2.274, 6.812, 17.557], [7.394, 6.797, 18.062], [6.926, 8.576, 21.917], [3.081, 6.835, 21.428], [0.56, 3.328, 21.621], [3.049, 1.578, 23.382], [4.338, 6.827, 23.012], [5.489, 1.575, 23.44], [0.822, 5.296, 17.733], [6.485, 1.044, 13.015], [8.299, 8.575, 23.39], [3.962, 7.739, 14.778], [0.139, 2.327, 14.161], [8.027, 8.654, 16.622], [9.311, 9.458, 19.358], [5.922, 0.223, 15.088], [6.656, 9.473, 12.472], [1.117, 6.964, 12.263], [4.959, 7.855, 16.347], [1.568, 10.26, 17.764], [2.645, 9.424, 15.212], [3.783, 3.431, 15.628], [4.561, 5.639, 14.592], [7.176, 7.578, 12.743], [9.659, 3.889, 11.691], [7.004, 1.699, 19.746], [1.853, 6.993, 14.891], [0.444, 1.459, 17.22], [1.23, 8.486, 16.588], [9.409, 7.663, 14.769], [10.27, 7.275, 17.716]]}, "run_times": ["melt and quench of 2 cells with the learned potential PET-MAD, 64 runs (163 atoms): 2,027 to 4,912 s each on 4 vCPUs (AMD EPYC, Intel Xeon).", "r²SCAN relaxation, 127 runs (163 atoms): 136 to 1,043 s each on 16 vCPUs (AMD EPYC, Intel Xeon).", "HSE06 single point, 4 runs (163 atoms): 420 to 833 s each on 16 vCPUs (AMD EPYC, Intel Xeon)."]}